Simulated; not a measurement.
{"material": "5 layers of MoS₂, stacked as AbA CaC AcA CbC BcB", "series": ["5 layers of MoS₂: the stacking changes"], "method": "Plane-wave PAW DFT in VASP, with static nuclei and a dipole correction, for a free-standing stack. It's relaxed in r²SCAN+rVV10 at 380 eV and 12×12 k-points, and again in each of rev-vdW-DF2, optB86b-vdW and LDA, on that method's own lattice. The lattice is the lone layer's. HSE06-D3(BJ) gives single points on the r²SCAN+rVV10 structures, at 350 eV and 6×6 k-points. Levels are generalised Kohn–Sham ones, on the mesh and the lines of symmetry, or for HSE06 on its mesh and at the main method's edges and valleys. Spin–orbit coupling is left out unless it's named, and starts with spin were tried in r²SCAN+rVV10. Each layer's type of structure is assumed, and it may never have been made in that form. The stacking is chosen, and keeps its threefold symmetry. It needn't be the lowest. The FFT grids are set by hand, so that compared runs share them, and VASP warns wherever one is under its accurate size.", "definitions": "A stacking's letters are its planes' sites from the bottom, with capitals for the anions and a space between layers. Two layers are parallel if the sites run the same way from the first plane of each to its second. The binding energy is against the layers alone on the same lattice, per area of one interface, and a spacing is between the facing planes of atoms. The potential's step is the electrostatic potential in the vacuum above less that below, and so is positive where the dipole points up. An electron's vacuum level is that much higher below than above. The polarisation is the dipole per area, which is ε₀ times the step. The moved electrons are those that cross the middle of a gap as the layers are put together.", "known_errors": ["Against measurements, r²SCAN+rVV10's mean absolute error, as a share of their mean, is 16% for the steps of BN's and four dichalcogenides' parallel stacks of 2 to 6 layers (chiefly Wang et al., arXiv:2108.07659, and Cao et al., arXiv:2407.20303; 14 values, mostly too low; 18% in changes between like cases, with 13 of 16 the right way; mark met); 0.3% for hexagonal layers' lattice constants, against their bulk crystals' (11 values, mostly too high; 2.2% in changes between like cases, with 53 of 53 the right way; mark met); 1.6% for the distances between layers' middles, against their bulk crystals' (13 values, mostly too high; 3.4% in changes between like cases, with 67 of 67 the right way; mark met). The marks are our own, and were set beforehand.", "r²SCAN+rVV10's steps are 10% off measured ones in bilayers and 20% in thicker stacks, for BN and dichalcogenides. It puts MoS₂'s above those of WS₂, MoSe₂ and WSe₂, where the one study of all four puts it lowest.", "The LDA has no long-range dispersion. Its binding energies in an early sample of bilayers differ from r²SCAN+rVV10's by 34% (144 cases, mostly below, and 50% at worst).", "Band edges and gaps weren't checked against measurements. These methods' gaps, HSE06's included, are usually under a free layer's quasiparticle gap."], "layers": [{"layer": "MoS₂", "structure": "trigonal prismatic (H)", "r²SCAN+rVV10": {"own_lattice_constant_A": 3.171, "strain_percent": 0.0, "size_of_its_own_step_V": 0.0}}], "each_layer_against_the_one_below": ["parallel", "antiparallel", "parallel", "antiparallel"], "lattice_constant_A": {"r²SCAN+rVV10": 3.171, "rev-vdW-DF2": 3.163, "optB86b-vdW": 3.161, "LDA": 3.12}, "binding_energy_meV_per_A2": {"r²SCAN+rVV10": 22.24, "LDA": 12.72}, "spacings_from_the_bottom_A": {"r²SCAN+rVV10": [3.099, 3.111, 3.09, 3.118], "rev-vdW-DF2": [3.018, 3.041, 3.017, 3.041], "optB86b-vdW": [3.039, 3.06, 3.038, 3.059], "LDA": [2.896, 2.929, 2.898, 2.925]}, "potential's_step_mV": {"r²SCAN+rVV10": -1.0, "rev-vdW-DF2": -0.2, "optB86b-vdW": -0.1, "LDA": 0.6, "HSE06-D3(BJ)": -1.2}, "methods_agree_on_its_sign": "too small to tell", "polarisation_pC_per_m": {"r²SCAN+rVV10": -0.009, "rev-vdW-DF2": -0.002, "optB86b-vdW": -0.001, "LDA": 0.005, "HSE06-D3(BJ)": -0.011}, "rise_of_the_mean_potential_at_the_atoms_from_each_layer_to_the_next_mV": {"r²SCAN+rVV10": [61.8, 0.3, -55.9, -8.7], "rev-vdW-DF2": [69.9, 0.2, -62.0, -10.3], "rev-vdW-DF2 with spin–orbit coupling": [69.8, 0.1, -61.9, -10.2], "optB86b-vdW": [65.0, 0.1, -57.9, -9.1], "LDA": [93.7, 0.0, -80.9, -15.3], "HSE06": [56.2, 0.2, -51.2, -7.5]}, "electrons_moved_up_across_each_gap_1e12_per_cm2": {"r²SCAN+rVV10": [-1.79, 0.0, 1.77, 0.05]}, "gap_eV": {"r²SCAN+rVV10": 1.109, "rev-vdW-DF2": 0.937, "rev-vdW-DF2 with spin–orbit coupling": 0.927, "optB86b-vdW": 0.972, "LDA": 0.802, "HSE06": 1.522}, "valence_and_conduction_edges_against_the_vacuum_above_eV": {"r²SCAN+rVV10": [-5.557, -4.448], "rev-vdW-DF2": [-5.573, -4.636], "rev-vdW-DF2 with spin–orbit coupling": [-5.57, -4.643], "optB86b-vdW": [-5.545, -4.573], "LDA": [-5.477, -4.676], "HSE06": [-5.793, -4.27]}, "their_places": {"r²SCAN+rVV10": ["Γ, with 4%, 18%, 34%, 35% and 9% on the layers from the bottom", "0.53 of the way from Γ to K, with 8%, 32%, 38%, 17% and 5% on the layers from the bottom"], "rev-vdW-DF2 with spin–orbit coupling": ["Γ, with 4%, 17%, 33%, 36% and 9% on the layers from the bottom", "0.53 of the way from Γ to K, with 6%, 26%, 43%, 20% and 6% on the layers from the bottom"], "HSE06": ["Γ, with 5%, 19%, 34%, 34% and 8% on the layers from the bottom", "K, with 0%, 50%, 50%, 0% and 0% on the layers from the bottom"]}, "r²SCAN+rVV10_structure": {"cell_A": [[2.7463, -1.5856, 0.0], [2.7463, 1.5856, 0.0], [0.0, 0.0, 43.0]], "fractional_positions": {"S": "0.0000 0.0000 0.1745; 0.0000 0.0000 0.2469; 0.6667 0.6667 0.3190; 0.6667 0.6667 0.3915; 0.0000 0.0000 0.4639; 0.0000 0.0000 0.5364; 0.6667 0.6667 0.6082; 0.6667 0.6667 0.6807; 0.3333 0.3333 0.7532; 0.3333 0.3333 0.8257", "Mo": "0.3333 0.3333 0.2107; 0.0000 0.0000 0.3553; 0.6667 0.6667 0.5001; 0.3333 0.3333 0.6444; 0.6667 0.6667 0.7895"}}, "run_times": ["r²SCAN+rVV10 relaxation in VASP, 3 runs (3 atoms): 91 to 119 s each on 8 vCPUs (AMD EPYC).", "r²SCAN+rVV10 relaxation in VASP (15 atoms): 930 s on 16 vCPUs (AMD EPYC).", "r²SCAN+rVV10 single point and bands in VASP (15 atoms): 263 s on 32 vCPUs (AMD EPYC).", "rev-vdW-DF2 relaxation in VASP, 3 runs (3 to 15 atoms): 71 to 453 s each on 8 vCPUs (AMD EPYC).", "rev-vdW-DF2 single point and bands in VASP (15 atoms): 229 s on 16 vCPUs (AMD EPYC).", "rev-vdW-DF2 single point and bands with spin–orbit coupling in VASP (15 atoms): 673 s on 32 vCPUs (Intel Xeon).", "optB86b-vdW relaxation in VASP, 3 runs (3 to 15 atoms): 59 to 607 s each on 8 vCPUs (AMD EPYC).", "optB86b-vdW single point and bands in VASP (15 atoms): 334 s on 16 vCPUs (AMD EPYC).", "LDA relaxation in VASP, 3 runs (3 to 15 atoms): 29 to 575 s each on 8 vCPUs (AMD EPYC).", "LDA single point and bands in VASP (15 atoms): 177 s on 16 vCPUs (AMD EPYC).", "r²SCAN+rVV10 single points with spin in VASP (15 atoms): 2,944 s on 16 vCPUs (Intel Xeon).", "r²SCAN+rVV10 single points of the layers, together and alone, in VASP (15 atoms): 462 s on 16 vCPUs (Intel Xeon).", "HSE06-D3(BJ) single point in VASP (15 atoms): 1,335 s on 32 vCPUs (AMD EPYC)."]}